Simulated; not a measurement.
{"formula": "NaNb6O15F", "space_group": "Amm2", "property": "surface energy and band edges", "of": {"face": "(0 1 1)", "terminations": ["half a plane of O, with O at 0.25 Å and Nb2O2F at 1.37 Å beneath it as cut", "half a plane of O, with O at 0.54 Å and Nb at 0.81 Å beneath it as cut"]}, "method": {"name": "r²SCAN on a slab", "program": "dft"}, "notes": ["The cut leaves half of one plane on each side, and a face that ends in a whole plane can have very different values.", "The cut breaks 11.4 Nb–O (1.88 to 2.22 Å) bonds per nm², for the two new faces together.", "The slab's two sides differ, so its energy and stress are their means, and any pair of numbers is in the order of the terminations.", "The slab is bare and stoichiometric. A learned potential (PET-OMat) chose its cut.", "The remaining notes are on the crystal's structure and ground state.", "The gap in r²SCAN is typically 20 to 30% too narrow, by our tests."], "caution": "Some of these results are doubtful; see the notes after them.", "values": {"mean_surface_energy_J_per_m2": null, "ionisation_energy_eV": null, "electron_affinity_eV": null}, "structure": {"cell": {"a": 3.891, "b": 10.347, "c": 14.726}, "sites": [["Na", "2a", 0, 0, 0], ["Nb", "2b", 0.5, 0, 0.1862], ["Nb", "2b", 0.5, 0, 0.4052], ["Nb", "4e", 0.5, 0.1794, 0.8471], ["Nb", "4e", 0.5, 0.1836, 0.593], ["O", "2a", 0, 0, 0.1822], ["O", "2b", 0.5, 0, 0.5417], ["O", "2b", 0.5, 0, 0.8917], ["O", "4d", 0, 0.1759, 0.5888], ["O", "4d", 0, 0.1767, 0.8647], ["O", "4e", 0.5, 0.1187, 0.2954], ["O", "4e", 0.5, 0.1325, 0.0906], ["O", "4e", 0.5, 0.1497, 0.7214], ["O", "4e", 0.5, 0.187, 0.4485], ["F", "2a", 0, 0, 0.4048]], "relaxed_in": "r²SCAN", "starting_structure": "a calculated one from the Materials Project", "slab": {"atoms": 138, "thickness_A": 25.4, "surface_cell": {"a": 7.78, "b": 9.0, "gamma": 90.0}}}, "ground_state": {"method": "r²SCAN", "program": "dft", "energy_above_hull_meV_per_atom": 54, "magnetic_order": "none"}, "notes_on_the_results": {"notes": ["As cut, the slab has an electric field inside, from a polar cut or from charge that passes between its sides, and it wasn't relaxed. Another termination of this face needn't have one. Such a field tilts a slab's levels, and makes its energy depend on its thickness. So its figures are unreliable, and none is given as a value."], "on_the_method": {"known_error": "None applies, since it gives no value."}}, "run_times": {"this_property": ["The learned potential PET-OMat, first guess at the structure, which DFT may not use (23 atoms): 8 s on 4 vCPUs (AMD EPYC).", "The learned potential PET-OMat, screening and relaxations of candidate slabs, 5 runs (at most 128 atoms): from 2.0 min (1 face) to 12 min (12 faces) on 16 vCPUs, summing to 24 min.", "r²SCAN single point, 33 runs: from 14 s (46 atoms, 30 k-points) to 14 min (138 atoms, 42 k-points, cell with vacuum) on 16 vCPUs, summing to 2.0 h.", "r²SCAN single point, 8 runs: from 34 s (23 atoms, 48 k-points) to 66 s (46 atoms, 3×3×3 k-mesh) on 4 vCPUs (Intel Xeon), summing to 6.0 min.", "r²SCAN relaxation in a fixed cell, 4 runs (cell with vacuum): from 61 s (46 atoms, 10 k-points, 8 steps) to 3.6 min (115 atoms, 5 k-points, 12 steps) on 16 vCPUs (Intel Xeon), summing to 7.2 min.", "r²SCAN single point with band energies, 2 runs (12 k-points, bands at 21 k-points, cell with vacuum): 88 s (69 atoms) and 5.0 min (115 atoms) on 16 vCPUs (Intel Xeon).", "r²SCAN single point with band energies, 2 runs (23 atoms, bands at 1 k-point): 18 s (32 k-points) and 28 s (54 k-points) on 4 vCPUs (Intel Xeon).", "HSE06 single point with band energies (23 atoms, 54 k-points, bands at 2 k-points): 71 s on 16 vCPUs (Intel Xeon).", "HSE06 single point (46 atoms, 4 k-points, cell with vacuum): 91 s on 16 vCPUs (Intel Xeon).", "Together these used 43 vCPU-hours.", "These runs were for 11 cuts of its faces together."]}}